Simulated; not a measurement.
{"formula": "NiMn5(PO4)6", "space_group": "R3", "property": "refractive index and optical absorption", "method": {"name": "r²SCAN+U by independent particles, moved to HSE06's gap, without excitons, local fields, phonons or spin–orbit coupling", "program": "dft", "known_error": "We have no test on magnets, and in our tests on 54 other crystals with direct gaps over 1.2 eV, it missed the refractive index measured below the gap by 3% on average."}, "notes": ["The onsets share the error of HSE06's gap. In our tests on 44 magnetic insulators of 3d metals, HSE06 missed the measured gap, mostly an edge of absorption, by 0.7 eV on average, and was usually too wide.", "Coordinates of k are in the reciprocal axes of the conventional cell.", "The remaining notes are on the crystal's structure and ground state.", "In our tests on oxides, the gap in r²SCAN with a U missed measured ones by 0.5 eV on average, and was about as often too wide as too narrow.", "r²SCAN+U can choose the wrong magnetic order, or give one to a crystal that really has none."], "caution": "Some of these results are doubtful; see the notes after them.", "values": {"refractive_index_at_long_wavelengths": 2.09, "electronic_permittivity": 4.36, "refractive_index_at_589_nm": 2.14, "refractive_index_at_589_nm_by_polarisation": {"across c": 2.13, "along c": 2.15}, "birefringence_at_long_wavelengths": 0.089, "birefringence_at_589_nm": 0.024, "abbe_number": null, "onset_of_direct_absorption_at_1_per_μm_eV": 1.51, "onset_above_band_gap_eV": 0.01, "onset_of_direct_absorption_at_10_per_μm_eV": 2.86, "direct_absorption_at_589_nm_per_μm": 6.3, "efficiency_of_an_ideal_solar_cell_0.5_μm_thick_by_direct_absorption_percent": 31.4}, "structure": {"cell": {"a": 8.391, "c": 20.745}, "sites": [["Ni", "3a", 0, 0, 0.0023], ["Mn", "3a", 0, 0, 0.1402], ["Mn", "3a", 0, 0, 0.2856], ["Mn", "3a", 0, 0, 0.4991], ["Mn", "3a", 0, 0, 0.6413], ["Mn", "3a", 0, 0, 0.7867], ["P", "9b", 0.0049, 0.7172, 0.3941], ["P", "9b", 0.0009, 0.2912, 0.8941], ["O", "9b", 0.0172, 0.8171, 0.3309], ["O", "9b", 0.0094, 0.1949, 0.8322], ["O", "9b", -0.0105, 0.1687, 0.559], ["O", "9b", 0.0457, 0.8411, 0.0694], ["O", "9b", 0.1445, 0.4495, 0.622], ["O", "9b", 0.1325, 0.629, 0.1199], ["O", "9b", 0.1856, 0.479, 0.8896], ["O", "9b", 0.1699, 0.6808, 0.3894]], "relaxed_in": "r²SCAN+U (U = 2.4 eV on Ni and 1.7 eV on Mn)", "starting_structure": "a calculated one from the Materials Project"}, "ground_state": {"method": "r²SCAN+U", "program": "dft", "energy_above_hull_meV_per_atom": 61, "magnetic_order": "ferrimagnetic", "kind_of_order_is_decided_in_this_method": false}, "notes_on_the_results": {"notes": ["Every transition is moved up by 0.87 eV, which makes the least direct gap 1.51 eV, as in HSE06. That is also its band gap, to within 0.02 eV.", "The transition across r²SCAN+U's least direct gap, at a point near k = (0.01, 0.12, 0.28), is weak: its Kane energy 2|p|²/m is 0.04 eV, as a mean over polarisations (0.01 across c and 0.11 along c). No transition at that point up to 3.0 eV higher has a mean Kane energy of 1 eV.", "The polarisations' onsets lie close together: their spread, from where one reaches 1 per μm to where all do, is 0.02 eV.", "Up to 9 eV, the mean ε₂, smoothed by 0.1 eV, has peaks of 1.4 at 1.7 eV, 2.9 at 3.0 eV and 2.9 at 4.4 eV.", "Light of 589 nm lies above the direct gap, so the index there is the real part of a complex one, which we haven't tested and which can change fast with the wavelength. The mean index doesn't rise from 656 nm to 486, where it is 2.21 and 2.10, so it has no Abbe number.", "Sunlight (AM1.5G) offers 29.1 mA/cm² above the band gap of 1.50 eV, of which a film 500 nm thick on a mirror, with no reflection at its front, absorbs 28.5. With only the radiative loss of a perfect absorber with that gap, a film's efficiency would be 31.4%. That is as uncertain as the absorption near the edge.", "The shift exceeds the gap that it corrects, so the strength of the absorption near the edge is uncertain. Where that absorption is strong, the index is uncertain too, even at long wavelengths. In a magnet one shift for all transitions is crude, and those within an ion's own shell, which colour many such crystals, are missing.", "The remaining notes are on the crystal's structure and ground state.", "The magnetic order is undecided, since the lowest states are too close to rank with confidence."]}, "run_times": {"this_property": ["HSE06 single point with band energies (36 atoms, 16 k-points, bands at 4 k-points, spin-polarised): 2.1 min on 16 vCPUs (AMD EPYC).", "r²SCAN+U single point with independent-particle optics (36 atoms, 128 k-points, 265 bands, k·p interpolation between the k-points, spin-polarised): 2.5 min on 16 vCPUs (AMD EPYC).", "r²SCAN+U single point with independent-particle optics (36 atoms, 128 k-points, 1 k-point for the optics, 75 empty bands, spin-polarised): 2.2 min on 16 vCPUs (AMD EPYC).", "Together these used 1.8 vCPU-hours."]}}